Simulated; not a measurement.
{"formula": "MnOF2", "space_group": "P2_1/c", "property": "relaxed structure and formation energy", "method": {"name": "r²SCAN+U (U = 1.7 eV on Mn)", "program": "dft", "known_error": "On oxides and halides with a U in our tests, it missed measured formation enthalpies by 0.03 eV per atom and volumes by 1% on average. Its competing phases and elements may have used any of our builds. Put on one zero, their energies agreed within 0.13 meV per atom in nine of ten, but about one magnetic run in fifty ended in another state."}, "notes": ["A learned potential took the relaxation's first steps, and DFT finished it. No distortion of lower symmetry was looked for, except any that an order of spins or orbitals brings, so the crystal may be unstable against one.", "The hull is built from a list of measured and predicted phases of these elements, in the same method. Most of those were relaxed by a learned potential and then loosely by DFT, which in a few left the potential's cell as it was.", "The energies of the metals with a U, and of O₂, F₂ and Cl₂, each have a shift that is fitted to measured formation enthalpies.", "In our tests on fluorides of Cr and Co, the method favoured the metal's higher valence by about 0.2 eV per metal atom, which bears on the energy above the hull.", "A label such as F1 counts that element's sites, in the structure's order.", "The formation energy is relative to Mn's fitted energy, O₂'s fitted energy and F₂'s fitted energy.", "Our list of phases has no other structure of this formula, so none was compared.", "In our tests on five chlorides and bromides, the gap in r²SCAN with a U was up to 1.5 eV too narrow. We have tested no fluoride, whose gap may be several eV too narrow.", "r²SCAN+U can choose the wrong magnetic order, or give one to a crystal that really has none."], "caution": "Some of these results are doubtful; see the notes after them.", "structure": {"cell": {"a": 7.673, "b": 4.806, "c": 5.823, "beta": 102.16}, "sites": [["Mn", "4e", 0.1776, 0.016, 0.3871], ["O", "4e", 0.4459, 0.5961, 1.0025], ["F", "4e", 0.0848, 0.6615, 0.1781], ["F", "4e", 0.2469, 0.1535, 0.097]], "relaxed_in": "r²SCAN+U (U = 1.7 eV on Mn)", "before_relaxation": {"source": "a calculated one from the Alexandria database", "space_group": "P2_1/c", "cell": {"a": 7.936, "b": 4.963, "c": 5.913, "beta": 102.46}, "sites": [["Mn", "4e", 0.1719, 0.0171, 0.3851], ["O", "4e", 0.447, 0.5965, 0.9957], ["F", "4e", 0.0861, 0.6702, 0.1732], ["F", "4e", 0.2425, 0.1684, 0.1042]]}}, "values": {"formation_energy_eV_per_atom": -2.188, "energy_above_hull_meV_per_atom": 121, "band_gap_eV": 1.19, "gap_is_direct": false, "least_direct_gap_eV": 1.23, "density_g_per_cm3": 3.45, "volume_Å3_per_atom": 13.12, "magnetic_order": "antiferromagnetic", "kind_of_order_is_decided_in_this_method": true, "net_moment_μB_per_formula_unit": 0.0, "dimensions_of_bonding": 3, "is_polar": false, "nearest_neighbours_Å": {"O–O": 1.25, "Mn–F": 1.99}, "neighbours": {"Mn": "5 F at 1.99 to 2.15 Å and 1 O at 2.10 Å [MnF₅O octahedron, angles 79 to 100°]", "O": "1 O at 1.25 Å and 1 Mn at 2.10 Å (O–O–Mn 115°)", "F1": "3 Mn (1 at 2.09, 1 at 2.13 and 1 at 2.15 Å)", "F2": "2 Mn at 1.99 and 2.01 Å (134° apart)"}, "shortest_distances_of_other_pairs_Å": {"Mn–Mn": 3.27}, "lowest_mixture_of_other_formulas": [{"formula": "MnF3", "space_group": "C2/c", "share_of_atoms": 0.667, "formation_energy_eV_per_atom": -2.774, "structure_is_from": "the Materials Project"}, {"formula": "MnO2", "space_group": "P4_2/mnm", "share_of_atoms": 0.25, "formation_energy_eV_per_atom": -1.836, "structure_is_from": "the Materials Project"}, {"formula": "O2", "share_of_atoms": 0.083}], "energy_above_that_mixture_meV_per_atom": 121}, "notes_on_the_results": {"notes": ["Through its 1 O and 5 F, Mn shares an edge with 1 Mn, and corners with 6 Mn (Mn–F–Mn 124 to 134°).", "The crystal holds O₂ or O₃ units that are hardly reduced. They gain from oxygen's fitted energy without having reacted, so it looks more stable than it is.", "Against the structure on which the magnetic orders were first compared, the lowest one's relaxation strains the crystal by up to 1.0%.", "Occupations of the d shells' natural orbitals, out of 1 for each spin, with U = 1.7 eV on Mn: Mn, majority 1.00 × 2, 0.99, 0.98, 0.85 and minority 0.10, 0.09, 0.04, 0.03 × 2.", "The band gap is indirect, from the zone-boundary point k = (0.5, 0.5, 0) to the zone-boundary point k = (0.5, 0, 0). The least direct gap lies at the zone-boundary point k = (0.5, 0, −0.5). Here k is in the reciprocal axes of the conventional cell.", "The search for the ground state also went on from the structure and moments of another calculation of this crystal, which had ended lower than its usual starts, and whose times aren't counted here."]}, "run_times": {"relaxation_and_ground_state": ["The learned potential PET-OMat, first guess at the structure, which DFT may not use (16 atoms): 8 s on 4 vCPUs (AMD EPYC).", "r²SCAN+U single point, 4 runs (16 atoms, spin-polarised): from 11 s (24 k-points, light settings) to 18 s (48 k-points) on 4 vCPUs (AMD EPYC), summing to 58 s.", "r²SCAN+U single point, 21 runs (spin-polarised): from 10 s (16 atoms, 120 k-points, light settings) to 40 s (16 atoms, 420 k-points) on 16 vCPUs, summing to 6.6 min.", "r²SCAN+U search for the lowest filling of the orbitals, 2 runs (16 atoms, 12 k-points, spin-polarised, light settings): 12 to 27 s each on 4 vCPUs (AMD EPYC).", "r²SCAN+U relaxation, 13 runs (spin-polarised): from 15 s (16 atoms, 48 k-points, 5 steps) to 2.1 min (32 atoms, 108 k-points, 13 steps) on 16 vCPUs, summing to 12 min.", "r²SCAN+U single point with band energies, 2 runs (16 atoms, 200 k-points, spin-polarised): 2.4 min (bands at 155 k-points) and 6.1 min (bands at 83 k-points) on 4 vCPUs (Intel Xeon).", "Together these used 5.7 vCPU-hours."]}}